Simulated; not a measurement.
{"formula": "TaPdAl2", "space_group": "P4/mmm", "property": "Bader charges", "method": {"name": "r²SCAN, with Bader's analysis of the density", "program": "our DFT code", "known_error": "In our tests on over 100 crystals, our DFT code's and VASP's mean charges of an element differed by 0.01 e in the median, and by about 0.3 e at most, in perchlorates, where our DFT code's match a calculation with all the electrons."}, "notes": ["A Bader charge is not an oxidation state: in a salt it's usually smaller, and in an alloy it also counts how the atoms share the space.", "Our own script averages the atoms' charges, and gives any maximum of the density on a bond between two like atoms of a non-metal or metalloid to those atoms.", "Electrons between the atoms, as in an electride, count as an atom's unless the density has a maximum there.", "The values leave out spin–orbit coupling."], "structure": {"cell": {"a": 2.883, "c": 7.381}, "sites": [["Ta", "1a", 0, 0, 0], ["Pd", "1b", 0, 0, 0.5], ["Al", "2h", 0.5, 0.5, 0.274]], "relaxed_in": "r²SCAN", "starting_structure": "a calculated one from the Alexandria database"}, "values": {"mean_charges_e": {"Ta": -0.28, "Pd": -1.8, "Al": 1.04}, "mean_basin_volumes_Å3": {"Ta": 20.1, "Pd": 21.5, "Al": 9.9}}, "ground_state": {"method": "r²SCAN", "program": "our DFT code", "energy_above_hull_meV_per_atom": 66, "magnetic_order": "none"}, "run_times": {"this_property": ["Our DFT code, r²SCAN single point with Bader charges (4 atoms, 3,468 k-points): 18 s on 4 vCPUs (AMD EPYC)."]}}